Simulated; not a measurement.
{"formula": "La3Co2Si2", "space_group": "Pbcm", "property": "magnetic ground state among collinear orders", "method": {"name": "r²SCAN", "program": "dft", "known_error": "On metals of V to Ni other than oxides and halides in our tests, it told rightly whether a magnet has a net moment or is an antiferromagnet in 82 of 96, made strong magnets' net moments 14% too large on average, and gave moments to 13 of 22 that have no magnetic order. Its competing phases and elements may have used any of our builds. Put on one zero, their energies agreed within 0.13 meV per atom in nine of ten, but about one magnetic run in fifty ended in another state."}, "notes": ["r²SCAN puts the magnetic metals Cr, Fe and Co too low in energy beside many of their compounds, so one that has been made can seem unstable, most of all where that element is among its competing phases."], "values": {"magnetic_order": "none", "kind_of_order_is_decided_in_this_method": true, "net_moment_μB_per_formula_unit": 0.0}, "structure": {"cell": {"a": 5.667, "b": 8.088, "c": 12.856}, "sites": [["La", "4d", 0.1768, 0.2503, 0.25], ["La", "8e", 0.3337, 0.5954, 0.5943], ["Co", "8e", 0.1051, 0.5399, 0.0879], ["Si", "4c", 0.1247, 0.25, 0], ["Si", "4d", 0.3072, 0.6034, 0.25]], "relaxed_in": "r²SCAN", "starting_structure": "a calculated one from the Alexandria database"}, "ground_state": {"method": "r²SCAN", "program": "dft", "energy_above_hull_meV_per_atom": 90}, "notes_on_the_results": {"notes": ["No state is clearly lower than this one, of those found from 39 collinear starts."]}}